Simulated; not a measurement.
{"material": "amorphous SiO₂/largely crystalline HfO₂ with an oxide layer of 75% Al and 25% Ag", "family": "dipole layers between amorphous silica and largely crystalline hafnia", "design": {"dopant": "Al", "codopant": "Ag", "share": 25}, "added_cations_1e14_per_cm2": {"Ag": 1.81, "Al": 5.44}, "method": "Learned potentials made this structure. NEP89 quenched the two films, and PET-MAD relaxed them, and then, with every mass set to 25 u, melted the middle of the stack at 5000 K, held it at 3200 K for 4.5 ps, cooled it to 1400 K in 9 ps and then to 100 K, and relaxed it. r²SCAN at 500 eV (PAW, Γ point, dipole correction) then relaxed it for up to 12 steps, towards 0.12 eV/Å. Atoms tagged 0 stayed where the potentials put them, and those tagged 2 moved as one body. The undoped stacks' and crystalline oxides' values were calculated beforehand in the DFT code, with the same PAW files. A threshold shift is the vacuum step of a blank, which is the same stack with a layer of HfO₂, less this stack's.", "check_against_measurements": "This method missed its check: for six elements, differences between mean shifts were 0.32 V off, where 0.25 was allowed and predicting no change gives 0.44. That supports a large change's direction, and not its size. The other quantities are unchecked. No measured shift was compared for Ag. Measured with Al alone, in other stacks: +40 mV for each 10¹⁴/cm² (Suarez-Segovia et al., IEEE Electron Device Letters), and +0.12 V for 0.56 nm of its oxide (Zheng et al., IEEE Transactions on Electron Devices, 2022).", "limits": "There is no silicon channel, gate metal or fixed charge, and the layer was put at the interface by hand. The potentials have no explicit long-range electrostatics. PET-MAD's energies favour large dipoles more than r²SCAN's do, so it probably exaggerates differences between layers. The slab's free faces can set its gap. The melt's height is fixed by an assumed volume for each oxide, which the added thickness mostly repeats.", "note": "This is one small glass. Its step scatters from glass to glass by 0.6 to 1.2 V, depending on the layer, so only the mean of many is a prediction. A state's shares are as the DFT code divides it among the atoms, and another division would give other shares.", "zero_of_the_shifts": "The blank only adds HfO₂ to HfO₂, which should shift nothing, yet its vacuum step lies 0.26 ± 0.05 V from that of the stack with no layer, for an unknown cause. So the zero of these shifts is unsure by about that much, and those from the blank were mostly more negative than the measured ones.", "threshold_shift_of_all_cells_V": {"mean": -0.353, "standard_error": 0.078, "cells": 125, "mean_from_the_stack_with_no_layer": -0.095}, "r2SCAN": {"vacuum_step_hafnia_less_silica_eV": -2.493, "slab_gap_eV": 2.771, "highest_filled_state_shares": {"Si": 0.03, "O": 0.57, "Hf": 0.0, "Al": 0.0, "Ag": 0.39}, "lowest_empty_state_shares": {"Si": 0.0, "O": 0.39, "Hf": 0.61, "Al": 0.0, "Ag": 0.0}, "threshold_shift_V": 0.867, "largest_force_left_eV_per_angstrom": 0.105, "dopants": {"Ag": {"effective_coordination_number": 3.09, "oxygen_bond_angstrom": 2.232, "share_of_its_oxygens_on_Si": 0.83, "share_of_its_oxygens_on_Hf": 0.17}, "Al": {"effective_coordination_number": 4.24, "oxygen_bond_angstrom": 1.798, "share_of_its_oxygens_on_Si": 0.41, "share_of_its_oxygens_on_Hf": 0.68}}, "Si_O_Si_bridges": 40, "oxygens_on_one_Si": 16, "O_O_bonds": 0}, "structure_from_the_learned_potentials": {"cell_angstrom": [10.5, 10.5, 29.0], "elements": "Si Si O O Si O O Si O Si Si Si O O O O Si Si O O O O Si O O O O O Si O Si O O O O O Si O Si O Si O O O O O O O O O Si O Si Si Si Si O Si O O O O O Si Si O O O O O O Si O O O O O O Hf O O O O O Hf O O Hf O Hf O O Hf O O O Hf Hf O Hf Hf O O Hf O O O O Hf Hf O Hf Hf Hf O O O O Hf O O O O O O O Hf O Hf Hf O O Hf O O O O Hf Hf Hf O Hf O O O Al O O O Ag Al Al Ag O Al O O Al Al O O O", "tags": "100111101110010111010010101001011010100111000111111010001110000100111010112212212112222221111121121222211212222121211112221111112122212121211122111111111111111111", "positions_angstrom": [[7.622, 7.058, 11.646], [10.06, 7.42, 6.555], [2.42, 7.739, 7.693], [3.906, 8.166, 10.053], [8.843, 1.189, 12.179], [0.764, 3.493, 9.766], [8.002, 6.23, 13.055], [6.4, 3.985, 7.101], [5.672, 10.07, 10.524], [3.991, 5.458, 13.795], [3.423, 8.594, 16.302], [7.18, 6.887, 6.248], [9.618, 8.591, 7.607], [4.497, 1.891, 11.619], [2.889, 2.609, 8.617], [0.535, 9.463, 10.262], [10.206, 3.53, 10.988], [7.421, 4.477, 9.941], [6.654, 5.325, 6.159], [0.041, 2.944, 14.622], [2.307, 5.9, 5.898], [6.117, 7.909, 5.518], [4.826, 3.473, 11.409], [0.992, 3.598, 7.091], [4.002, 4.258, 10.272], [8.722, 7.001, 5.689], [9.473, 10.202, 12.337], [6.251, 1.048, 8.665], [8.091, 9.01, 7.971], [6.339, 3.673, 10.869], [3.432, 8.661, 8.543], [3.981, 9.687, 12.2], [4.448, 1.982, 15.205], [0.709, 1.144, 8.539], [8.817, 3.861, 10.312], [4.889, 4.062, 7.671], [0.586, 2.678, 16.045], [2.571, 5.163, 8.372], [4.986, 8.916, 6.143], [9.009, 7.88, 11.347], [1.513, 0.081, 9.542], [0.776, 8.325, 12.744], [0.806, 8.001, 5.651], [0.138, 6.085, 7.316], [6.625, 2.439, 6.52], [2.634, 1.103, 13.322], [7.78, 1.18, 10.911], [10.422, 4.643, 12.165], [10.136, 2.068, 11.662], [7.364, 6.031, 10.406], [4.936, 8.819, 11.171], [2.778, 10.134, 8.536], [10.244, 8.954, 11.67], [1.266, 2.675, 8.426], [3.678, 4.028, 8.737], [6.469, 0.862, 7.04], [6.159, 7.866, 11.76], [3.385, 0.709, 11.949], [7.174, 7.73, 16.0], [7.447, 4.266, 8.3], [7.717, 10.283, 6.984], [4.834, 8.659, 7.749], [3.55, 8.438, 5.456], [6.947, 0.277, 9.915], [1.484, 5.181, 7.146], [7.299, 7.582, 7.734], [4.333, 4.224, 12.756], [7.932, 9.567, 9.449], [8.161, 1.775, 13.465], [5.354, 0.035, 6.115], [2.283, 0.792, 10.776], [2.321, 7.546, 6.078], [2.729, 9.388, 17.722], [10.372, 2.084, 17.434], [3.697, 4.384, 23.493], [6.142, 7.878, 23.54], [7.926, 0.887, 19.923], [6.462, 6.126, 21.728], [7.578, 0.878, 22.008], [5.137, 7.77, 19.47], [3.741, 6.123, 21.532], [6.038, 4.526, 16.525], [2.584, 7.937, 19.846], [8.995, 9.626, 21.531], [7.579, 4.377, 22.014], [8.949, 7.878, 23.489], [3.696, 0.879, 23.483], [2.33, 7.875, 22.01], [6.137, 0.873, 23.533], [9.052, 6.155, 19.321], [4.555, 7.597, 16.872], [5.185, 2.278, 17.836], [9.23, 9.594, 19.415], [2.365, 6.019, 18.119], [8.943, 0.88, 23.485], [0.334, 6.193, 14.456], [6.547, 8.1, 17.832], [10.243, 6.126, 23.117], [10.384, 7.78, 19.645], [2.33, 4.377, 22.014], [4.995, 9.624, 23.112], [6.46, 2.628, 21.726], [1.215, 9.626, 21.73], [6.976, 5.962, 15.294], [1.796, 1.444, 16.08], [6.141, 4.373, 23.544], [7.456, 6.032, 18.012], [8.989, 2.631, 21.532], [4.992, 6.124, 23.12], [2.327, 0.878, 22.012], [3.74, 2.634, 21.534], [4.291, 3.504, 16.379], [7.582, 7.876, 22.014], [4.011, 2.636, 19.457], [1.211, 6.125, 21.723], [10.196, 6.522, 17.455], [5.431, 6.071, 14.149], [7.866, 7.914, 19.758], [9.252, 2.657, 19.362], [8.947, 4.384, 23.49], [3.743, 9.624, 21.528], [1.21, 2.626, 21.723], [2.647, 0.869, 19.616], [5.379, 9.84, 17.899], [2.628, 4.334, 19.958], [10.417, 0.898, 19.599], [1.266, 0.671, 18.072], [5.177, 0.871, 19.899], [10.242, 9.625, 23.119], [3.893, 6.176, 19.469], [0.892, 7.874, 23.54], [0.886, 0.878, 23.541], [4.992, 2.626, 23.119], [7.898, 4.395, 19.884], [0.89, 4.374, 23.54], [5.129, 4.54, 19.134], [3.699, 7.877, 23.482], [4.06, 9.594, 19.424], [10.241, 2.627, 23.117], [1.219, 7.768, 18.14], [0.877, 4.228, 16.663], [6.582, 0.915, 18.403], [6.466, 9.625, 21.72], [8.989, 6.128, 21.531], [7.69, 2.737, 18.067], [10.328, 5.516, 16.008], [3.75, 9.791, 15.319], [10.43, 4.361, 19.201], [0.165, 9.546, 17.842], [1.746, 3.308, 13.163], [1.576, 4.417, 18.395], [9.537, 5.358, 13.501], [6.324, 1.794, 14.263], [8.805, 5.052, 15.196], [1.573, 7.375, 13.983], [2.794, 3.123, 17.854], [7.858, 9.771, 17.934], [6.766, 4.356, 18.279], [3.13, 0.851, 14.949], [3.378, 4.69, 15.105], [2.96, 6.572, 13.31], [2.026, 7.857, 15.78]]}, "structure_after_r2SCAN": {"cell_angstrom": [10.5, 10.5, 29.0], "elements": "Si Si O O Si O O Si O Si Si Si O O O O Si Si O O O O Si O O O O O Si O Si O O O O O Si O Si O Si O O O O O O O O O Si O Si Si Si Si O Si O O O O O Si Si O O O O O O Si O O O O O O Hf O O O O O Hf O O Hf O Hf O O Hf O O O Hf Hf O Hf Hf O O Hf O O O O Hf Hf O Hf Hf Hf O O O O Hf O O O O O O O Hf O Hf Hf O O Hf O O O O Hf Hf Hf O Hf O O O Al O O O Ag Al Al Ag O Al O O Al Al O O O", "tags": "100111101110010111010010101001011010100111000111111010001110000100111010112212212112222221111121121222211212222121211112221111112122212121211122111111111111111111", "positions_angstrom": [[7.658, 7.1, 11.569], [10.06, 7.42, 6.555], [2.42, 7.739, 7.693], [3.912, 8.168, 10.051], [8.887, 1.2, 12.143], [0.764, 3.516, 9.734], [8.099, 6.277, 12.983], [6.4, 3.985, 7.101], [5.661, 10.095, 10.515], [4.092, 5.593, 13.676], [3.613, 8.759, 16.117], [7.18, 6.887, 6.248], [9.618, 8.591, 7.607], [4.502, 1.909, 11.58], [2.889, 2.609, 8.617], [0.529, 9.46, 10.172], [10.221, 3.545, 10.957], [7.427, 4.487, 9.928], [6.654, 5.325, 6.159], [0.176, 3.105, 14.452], [2.307, 5.9, 5.898], [6.117, 7.909, 5.518], [4.83, 3.489, 11.385], [0.992, 3.598, 7.091], [3.991, 4.278, 10.27], [8.722, 7.001, 5.689], [9.491, 10.204, 12.27], [6.251, 1.048, 8.665], [8.091, 9.01, 7.971], [6.34, 3.697, 10.86], [3.432, 8.661, 8.543], [3.984, 9.701, 12.181], [4.511, 2.182, 14.972], [0.709, 1.144, 8.539], [8.806, 3.866, 10.34], [4.889, 4.062, 7.671], [0.737, 2.83, 15.867], [2.571, 5.163, 8.372], [4.986, 8.916, 6.143], [9.055, 7.89, 11.269], [1.516, 0.082, 9.506], [0.852, 8.408, 12.626], [0.806, 8.001, 5.651], [0.138, 6.085, 7.316], [6.625, 2.439, 6.52], [2.62, 1.143, 13.236], [7.772, 1.2, 10.921], [10.511, 4.686, 12.077], [10.165, 2.081, 11.62], [7.377, 6.048, 10.367], [4.943, 8.831, 11.154], [2.778, 10.134, 8.536], [10.273, 8.98, 11.58], [1.266, 2.675, 8.426], [3.678, 4.028, 8.737], [6.469, 0.862, 7.04], [6.203, 7.901, 11.715], [3.391, 0.718, 11.89], [7.29, 7.893, 15.757], [7.447, 4.266, 8.3], [7.717, 10.283, 6.984], [4.834, 8.659, 7.749], [3.55, 8.438, 5.456], [6.948, 0.289, 9.916], [1.484, 5.181, 7.146], [7.299, 7.582, 7.734], [4.345, 4.257, 12.731], [7.925, 9.573, 9.45], [8.27, 1.757, 13.478], [5.354, 0.035, 6.115], [2.279, 0.791, 10.739], [2.321, 7.546, 6.078], [2.94, 9.58, 17.521], [10.53, 2.248, 17.263], [3.967, 4.572, 23.251], [6.412, 8.066, 23.298], [8.173, 1.074, 19.669], [6.732, 6.314, 21.486], [7.849, 1.066, 21.766], [5.39, 7.954, 19.268], [4.011, 6.311, 21.29], [6.244, 4.688, 16.304], [2.836, 8.119, 19.612], [9.266, 9.814, 21.289], [7.85, 4.565, 21.772], [9.22, 8.066, 23.247], [3.966, 1.067, 23.241], [2.601, 8.063, 21.768], [6.408, 1.062, 23.291], [9.286, 6.338, 19.091], [4.7, 7.744, 16.751], [5.37, 2.412, 17.582], [9.463, 9.776, 19.173], [2.549, 6.187, 17.914], [9.214, 1.068, 23.243], [0.5, 6.308, 14.298], [6.78, 8.28, 17.603], [10.514, 6.314, 22.875], [10.622, 7.962, 19.44], [2.601, 4.565, 21.772], [5.266, 9.812, 22.87], [6.731, 2.816, 21.484], [1.486, 9.815, 21.488], [7.148, 6.117, 15.052], [1.932, 1.591, 15.921], [6.411, 4.561, 23.302], [7.678, 6.219, 17.789], [9.26, 2.819, 21.29], [5.263, 6.313, 22.878], [2.598, 1.066, 21.771], [4.011, 2.822, 21.292], [4.487, 3.679, 16.171], [7.852, 8.064, 21.772], [4.247, 2.802, 19.217], [1.482, 6.314, 21.481], [10.403, 6.697, 17.267], [5.557, 6.174, 13.96], [8.112, 8.096, 19.533], [9.468, 2.833, 19.119], [9.218, 4.572, 23.248], [4.014, 9.812, 21.286], [1.481, 2.815, 21.481], [2.901, 1.052, 19.409], [5.603, 10.018, 17.656], [2.882, 4.519, 19.726], [10.665, 1.08, 19.417], [1.484, 0.856, 17.894], [5.445, 1.048, 19.669], [10.513, 9.813, 22.877], [4.13, 6.369, 19.203], [1.162, 8.062, 23.298], [1.157, 1.066, 23.3], [5.263, 2.814, 22.877], [8.13, 4.583, 19.645], [1.161, 4.562, 23.298], [5.355, 4.713, 18.879], [3.97, 8.065, 23.24], [4.32, 9.766, 19.187], [10.512, 2.815, 22.875], [1.438, 7.948, 17.937], [1.054, 4.37, 16.491], [6.812, 1.092, 18.145], [6.737, 9.813, 21.478], [9.26, 6.316, 21.29], [7.882, 2.935, 17.841], [10.515, 5.659, 15.853], [3.978, 9.964, 15.158], [10.664, 4.53, 19.006], [0.393, 9.733, 17.643], [1.921, 3.434, 13.013], [1.797, 4.578, 18.189], [9.684, 5.444, 13.4], [6.397, 1.87, 14.133], [8.981, 5.187, 15.098], [1.72, 7.503, 13.822], [2.99, 3.275, 17.646], [8.088, 9.932, 17.702], [6.987, 4.555, 18.033], [3.25, 0.986, 14.81], [3.489, 4.944, 15.05], [3.1, 6.711, 13.124], [2.208, 8.039, 15.59]]}, "run_times": ["melt and quench of 2 cells with the learned potential PET-MAD, 64 runs (162 atoms): 2,179 to 6,500 s each on 4 vCPUs (AMD EPYC, Intel Xeon).", "r²SCAN relaxation, 127 runs (162 atoms): 92 to 948 s each on 16 vCPUs (AMD EPYC, Intel Xeon).", "HSE06 single point, 4 runs (162 atoms): 328 to 1,134 s each on 16 vCPUs (AMD EPYC, Intel Xeon)."]}